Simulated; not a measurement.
{"formula": "Mg5Rh6In", "space_group": "Immm", "property": "Bader charges", "method": {"name": "r²SCAN, with Bader's analysis of the density", "program": "our DFT code", "known_error": "In our tests on over 100 crystals, our DFT code's and VASP's mean charges of an element differed by 0.01 e in the median, and by about 0.3 e at most, in perchlorates, where our DFT code's match a calculation with all the electrons."}, "notes": ["Sites are numbered by element in the order of the structure's list, and are given only where an element's atoms differ by 0.05 e or more.", "A Bader charge is not an oxidation state: in a salt it's usually smaller, and in an alloy it also counts how the atoms share the space.", "Our own script averages the atoms' charges, and gives any maximum of the density on a bond between two like atoms of a non-metal or metalloid to those atoms.", "Electrons between the atoms, as in an electride, count as an atom's unless the density has a maximum there."], "structure": {"cell": {"a": 4.399, "b": 6.222, "c": 13.195}, "sites": [["Mg", "2a", 0, 0, 0], ["Mg", "4i", 0, 0, 0.3331], ["Mg", "4j", 0.5, 0, 0.1673], ["Rh", "4h", 0, 0.254, 0.5], ["Rh", "8l", 0, 0.248, 0.1676], ["In", "2d", 0.5, 0, 0.5]], "relaxed_in": "r²SCAN", "starting_structure": "a calculated one from the Alexandria database"}, "values": {"mean_charges_e": {"Mg": 1.59, "Rh": -1.41, "In": 0.5}, "charges_of_unlike_sites_e": {"Rh1": -1.33, "Rh2": -1.45}, "mean_basin_volumes_Å3": {"Mg": 5.2, "Rh": 23.2, "In": 15.4}}, "ground_state": {"method": "r²SCAN", "program": "our DFT code", "energy_above_hull_meV_per_atom": 0, "magnetic_order": "none"}, "run_times": {"this_property": ["Our DFT code, r²SCAN single point with Bader charges (12 atoms, 480 k-points): 41 s on 4 vCPUs (AMD EPYC)."]}}